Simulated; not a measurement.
{"formula": "La2Ni3Si2", "space_group": "C2/m", "property": "electric field gradients and quadrupole couplings", "method": {"name": "r²SCAN", "program": "our DFT code", "known_error": "In our tests on 74 crystals, 83 quadrupole couplings of various elements lay typically 10% from the measured ones, and within 25% four times in five, though small ones can be far off."}, "notes": ["The gradients are for atoms at rest. Vzz is the tensor's principal value of largest size. A coupling is the size of eQVzz/h, for the isotope's tabulated quadrupole moment Q (Stone, IAEA, INDC(NDS)-0833, 2021). A site's number counts its element's sites in the structure's order."], "caution": "Some of these results are doubtful; see the notes after them.", "values": {"sites": {"La": {"Vzz_1e21_V_per_m2": -21.7, "asymmetry": 0.72, "Vzz_axis": "towards a neighbouring Ni", "isotope": "139La", "quadrupole_coupling_size_MHz": 108, "highest_NQR_line_MHz": 21.9}, "Ni1": {"Vzz_1e21_V_per_m2": -4.05, "asymmetry": 0.05, "isotope": "61Ni", "quadrupole_coupling_size_MHz": 15.9, "highest_NQR_line_MHz": 7.94}, "Ni2": {"Vzz_1e21_V_per_m2": -2.31, "asymmetry": 0.72, "isotope": "61Ni", "quadrupole_coupling_size_MHz": 9.06, "highest_NQR_line_MHz": 4.91}, "Si": {"Vzz_1e21_V_per_m2": -1.46, "asymmetry": 0.84}}}, "structure": {"cell": {"a": 11.115, "b": 3.751, "c": 6.939, "beta": 120.29}, "sites": [["La", "4i", 0.3698, 0, 0.2473], ["Ni", "2a", 0, 0, 0], ["Ni", "4i", 0.1594, 0, 0.4208], ["Si", "4i", 0.3623, 0, 0.7831]], "relaxed_in": "r²SCAN", "starting_structure": "a calculated one from the Alexandria database"}, "ground_state": {"method": "r²SCAN", "program": "our DFT code", "energy_above_hull_meV_per_atom": 104, "magnetic_order": "none"}, "notes_on_the_results": {"notes": ["The gradient at Ni1 and Ni2 is less sure than the known error says. In our repeats of gradients over 0.3 × 10²¹ V/m² that passed our other checks, our DFT code's and VASP's sizes differed by over a quarter at 17 of 48 sites of Ni and 12 of 44 of Ir, against 4% of all others.", "At Ni1, Ni2 and Si, a coarser mesh of k-points may change the gradient by up to a quarter, or by 0.04 × 10²¹ V/m² where it is small.", "Where the asymmetry is near 1, Vzz's sign and axis say little.", "The remaining notes are on the crystal's structure and ground state.", "The crystal lies 104 meV per atom above another structure of this formula, a measured one (COD 7245811) in space group P2_1/c."]}, "run_times": {"this_property": ["Our DFT code, r²SCAN single point with electric field gradients, 2 runs (7 atoms): 18 s (1,600 k-points) and 37 s (3,600 k-points) on 16 vCPUs."]}}